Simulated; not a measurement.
{"what": "The passage of one Pb atom through monolayer 1H-NbS₂ with one S vacancy in the upper face.", "series": ["Metals through monolayer 1H-NbS₂ with one S vacancy in the upper face (the metal changes)", "Pb through openings in monolayer 1H-NbS₂ (the opening changes)", "Pb through sheets with one chalcogen vacancy in the upper face (the sheet changes)"], "method": "Plane-wave PAW DFT in our DFT code, with a smooth cutoff about 330 eV, Gaussian smearing of 0.1 eV, a dipole correction and a search for lower electronic states at each minimum and top. Structures, and every value that names no other method, are from rev-vdW-DF2 on a shifted 2×2 k-mesh, at its own lattice constant. The values of r²SCAN+rVV10, RPBE are single points at those structures, and not their own minima or saddles. RPBE has no dispersion. In our tests r²SCAN+rVV10 made cells of this sheet magnetic with no guest, which is probably false and makes that method's values noisy. Each value under energies includes the change that rev-vdW-DF2 gave on a shifted 4×4 k-mesh. The periodic cell is neutral, with one guest, and the sheet free-standing, with no substrate, metal film or field. Energies are static, with no zero-point or thermal terms, and with collinear spin and no spin–orbit coupling.", "search": "The learned potential PET-MAD-S 1.6 proposed the structures: it dropped the atom on up to ten spots of each face (or of one, where they're alike) and put it at 16 random places in the sheet, all within 2.5 Å of the defect's middle, and relaxed 14 ways through, of which 3 had their minima relaxed in DFT. The minima and tops given here were then relaxed in rev-vdW-DF2, with every atom free and the cell fixed, the tops by a climbing elastic band. The atom was also dropped into the widest channel in rev-vdW-DF2 itself. The path is the lowest over all those hops, which may be joined through copies by symmetry. Hops that looked far lower than the highest weren't climbed. No path was tried on which the atom stays behind in place of one of the sheet's, so a lower route may exist. Bands were split at their relaxed dips, which then count as stops.", "lab_check": "The barriers are unchecked, as we found no measured one for a metal's passage through a known opening. Against related measurements, mostly on supported sheets or bulk crystals, r²SCAN+rVV10 missed two of our marks. Taking a top under the free atom's energy plus 0.3 eV as passable, it gave 4 of 5 reported outcomes (3 of them inferred with DFT's help), but not the only one that was blocked, Au at bilayer silica. For K on graphene it gave a binding 46% (0.46 eV) stronger, and a height just over 7% lower, than those on graphite, against marks of 25% and 7%. It met our marks on 6 bond lengths in graphene's holes (1.2% off on average; 4 are EXAFS fits of N-doped carbon powders) and on adatoms' sites and magnetism (5 of 6 right, but not Co's site).", "known_errors": "The search can miss a lower path or minimum. A second one, with other random starts and twice the effort, moved 5 of 58 random cases' barriers by over 0.1 eV: one down by 0.4 eV (53%), and four up by 8 to 14%. Another learned potential led DFT to a barrier over 0.1 eV lower in 2 of 27 (by 4 to 5%), and to such a deeper minimum in 1 of 28 (by 7% of its binding). Cells about twice as large moved 10 barriers by 0.05 eV on average (1.5% of their mean, but 45% of the smallest), and their binding energies by up to 7%, though the cases that depend most on the k-mesh weren't among them. In 4 cases VASP, on the same structures, differed by up to 0.02 eV in the barrier (at most 8%) and up to 0.13 eV in the binding energy (29% of that one).", "definitions": "A minimum counts if the guest has pulled none of the sheet's atoms from its place and lies within 3.3 Å of the defect's axis, or else only where no other was found. A landing is the lowest such one that an atom dropped from that side relaxed into, which can lie within the sheet, or at which the proposed paths stopped at over 2.1 Å from the middle on that side, if the way from there has the same top. A barrier is the path's top over that landing, so it leaves out the energy to get away again afterwards. The binding energy is the free atom's and the empty sheet's, less that of the deepest minimum that counts, which needn't lie on the path. A height is over the sheet's middle plane, as that lies about the atom. The solid metal is fcc Pb. A stop at which one of the sheet's atoms has crossed to the other face is no landing.", "empty_sheet": {"cell": "Nb16S31", "unstrained_lattice_constant_A": 3.332, "faces_are_alike": false, "widest_straight_channel_radius_to_the_nuclei_A": 1.91, "cell_moment_muB": {"rev-vdW-DF2": 0.0, "r²SCAN+rVV10": 0.02, "RPBE": 0.0}, "work_function_of_the_upper_face_eV": 6.08, "about": "This is the lowest form that was found from starts near the plain cut. One whose atoms have hopped to other sites could be lower.", "largest_move_as_the_opening_relaxed_A": 0.56}, "free_atom_moment_muB": {"rev-vdW-DF2": 2.0, "r²SCAN+rVV10": 2.0, "RPBE": 2.0}, "outcome": "On the way from below the atom meets a trap, out of which it has to climb about 5.2 eV in rev-vdW-DF2, more than the barrier from that side.", "energies": {"barrier_from_above_eV": {"rev-vdW-DF2": 5.18, "r²SCAN+rVV10": 5.54, "RPBE": 5.1}, "barrier_from_below_eV": {"rev-vdW-DF2": 4.96, "r²SCAN+rVV10": 5.32, "RPBE": 4.94}, "binding_energy_eV": {"rev-vdW-DF2": 3.65, "r²SCAN+rVV10": 3.59, "RPBE": 2.91}, "top_over_the_free_atom_eV": {"rev-vdW-DF2": 1.54, "r²SCAN+rVV10": 1.95, "RPBE": 2.19}, "deepest_minimum_over_the_solid_metal_eV": {"rev-vdW-DF2": -0.5}, "top_over_the_solid_metal_eV": {"rev-vdW-DF2": 4.69}, "deepest_minimum_over_an_adatom_on_the_perfect_sheet_eV": {"rev-vdW-DF2": 0.49, "r²SCAN+rVV10": 0.11, "RPBE": 0.43}, "top_over_an_adatom_on_the_perfect_sheet_eV": {"rev-vdW-DF2": 5.68, "r²SCAN+rVV10": 5.65, "RPBE": 5.53}}, "agreement": {"barrier_from_above": "The 3 functionals span 0.44 eV (8% of rev-vdW-DF2's value), and agree on the sign.", "binding_energy": "The 3 functionals span 0.74 eV (20% of rev-vdW-DF2's value), and agree on the sign.", "top_over_the_free_atom": "The 3 functionals span 0.65 eV (42% of rev-vdW-DF2's value), and agree on the sign."}, "rates": {"about": "log₁₀ of the passages a second of an atom at the upper landing, by Arrhenius's law with an assumed, and not calculated, attempt frequency of 10¹³ per second. It leaves out getting away on the far side, and the atom's leaving by easier ways.", "at_100_C": {"rev-vdW-DF2": -57.0, "r²SCAN+rVV10": -61.8, "RPBE": -55.9, "spread_in_decades": 5.9}, "at_400_C": {"rev-vdW-DF2": -25.8, "r²SCAN+rVV10": -28.5, "RPBE": -25.2, "spread_in_decades": 3.3}}, "landing_from_above": {"height_A": 2.65, "nearest_neighbours_A": {"S": [2.92, 2.94], "Nb": [3.25, 3.27]}, "guest_hirshfeld_moment_muB": 0.0, "guest_bader_charge_e": 0.59, "largest_move_of_a_sheet_atom_A": 0.6, "cell_moment_muB": {"rev-vdW-DF2": 0.0, "r²SCAN+rVV10": 0.3, "RPBE": 0.02}, "work_function_of_the_upper_face_eV": 5.74}, "landing_from_below": {"height_A": -3.33, "nearest_neighbours_A": {"S": [2.69, 2.69, 2.76], "Nb": [3.31]}, "guest_hirshfeld_moment_muB": 0.0, "guest_bader_charge_e": 0.96, "largest_move_of_a_sheet_atom_A": 0.19, "cell_moment_muB": {"rev-vdW-DF2": 0.0, "r²SCAN+rVV10": 0.26, "RPBE": 0.0}, "work_function_of_the_upper_face_eV": 6.03}, "top_of_the_path": {"height_A": 1.45, "nearest_neighbours_A": {"S": [2.5, 2.51, 2.7], "Nb": [3.17, 3.29]}, "guest_hirshfeld_moment_muB": 0.0, "guest_bader_charge_e": 0.81, "sheet_bonds_opened": ["Nb–S from 2.38 to 5.67 Å", "Nb–S from 2.43 to 4.80 Å", "Nb–S from 2.49 to 4.70 Å"], "sheet_bonds_made": ["Nb–S from 5.11 to 2.78 Å", "Nb–S from 3.93 to 2.41 Å"], "largest_move_of_a_sheet_atom_A": 2.98, "cell_moment_muB": {"rev-vdW-DF2": 0.0, "r²SCAN+rVV10": 1.07, "RPBE": 0.0}, "work_function_of_the_upper_face_eV": 5.71, "energy_of_bending_the_sheet_alone_eV": 5.37}, "path": {"about": "From above to below, in rev-vdW-DF2, without the finer mesh. Energies count from the landing from above, and the images' include the smearing's entropy.", "steps": [{"minimum_eV": 0.0, "height_A": 2.65, "nearest_neighbours_A": {"S": [2.92, 2.94], "Nb": [3.25, 3.27]}}, {"hop": "climbed", "top_eV": 5.21, "images_height_A": [2.65, 3.06, 2.32, 2.98, 1.45, -0.93, -2.65], "images_eV": [0.02, 0.47, 0.89, 2.33, 5.21, 3.61, 1.62], "images_cell_moment_muB": [0, 0, 0, 0, 0, 0, 0]}, {"minimum_eV": 1.61, "height_A": -2.66, "nearest_neighbours_A": {"S": [2.71, 2.86], "Nb": [3.31]}}, {"hop": "not climbed, as it looked far lower than the highest"}, {"minimum_eV": 1.53, "height_A": -3.15, "nearest_neighbours_A": {"S": [2.7, 2.79, 2.82], "Nb": [3.32]}}, {"hop": "not climbed, as it looked far lower than the highest"}, {"minimum_eV": 0.0, "height_A": -2.64, "nearest_neighbours_A": {"S": [2.92, 2.93], "Nb": [3.25, 3.26]}}, {"hop": "not climbed, as it looked far lower than the highest"}, {"minimum_eV": 0.25, "height_A": -3.33, "nearest_neighbours_A": {"S": [2.69, 2.69, 2.76], "Nb": [3.31]}}], "crosses_this_far_from_the_axis_A": 0.7, "higher_paths_tops_eV": [5.3, 5.59]}, "structures": {"about": "Cartesian positions in Å, from rev-vdW-DF2, of the guest and of 24 of the sheet's atoms about its way.", "cell": [[13.329, 0.0, 0.0], [-6.664, 11.543, 0.0], [0.0, 0.0, 17.0]], "empty": ["Nb -1.89 1.09 -0.05", "S 0.00 0.00 -1.00", "Nb -3.37 3.80 0.00", "S -1.65 2.89 1.57", "S -1.70 2.93 -1.62", "Nb 0.01 -2.19 -0.06", "S 1.67 -2.87 1.56", "S 1.69 -2.93 -1.63", "Nb 1.90 1.09 -0.06", "S 3.32 -0.01 1.56", "S 3.38 0.00 -1.63", "Nb 0.00 3.83 -0.02", "S 1.65 2.88 1.57", "S 1.69 2.93 -1.63", "Nb 3.33 -1.92 -0.03", "Nb -4.98 1.02 0.00", "S -3.33 -0.01 1.57", "S -3.38 0.00 -1.62", "S -5.02 2.90 1.59", "S -5.03 2.90 -1.58", "Nb -1.61 -4.82 0.00", "Nb -3.31 -1.92 -0.02", "S -1.67 -2.87 1.57", "S -1.69 -2.93 -1.63"], "landing_from_above": ["Pb -0.50 -0.26 2.55", "Nb -1.73 0.97 -0.20", "S 0.02 0.02 -1.60", "Nb -3.30 3.79 0.04", "S -1.59 2.77 1.54", "S -1.67 2.93 -1.63", "Nb -0.03 -1.96 -0.20", "S 1.60 -2.76 1.52", "S 1.70 -2.91 -1.63", "Nb 1.71 0.99 -0.12", "S 3.23 -0.01 1.55", "S 3.36 0.01 -1.61", "Nb 0.01 3.83 -0.03", "S 1.61 2.80 1.56", "S 1.69 2.92 -1.61", "Nb 3.33 -1.91 -0.03", "Nb -4.93 0.96 0.04", "S -3.23 -0.02 1.56", "S -3.39 -0.01 -1.65", "S -4.99 2.88 1.62", "S -5.01 2.89 -1.50", "Nb -1.64 -4.77 0.04", "Nb -3.34 -1.92 -0.05", "S -1.63 -2.78 1.55", "S -1.71 -2.93 -1.64"], "landing_from_below": ["Pb -1.49 0.86 -3.28", "Nb -1.83 1.06 0.00", "S 0.05 -0.03 -1.18", "Nb -3.36 3.82 0.00", "S -1.66 2.88 1.56", "S -1.68 2.97 -1.62", "Nb 0.01 -2.15 -0.01", "S 1.67 -2.88 1.59", "S 1.68 -2.91 -1.61", "Nb 1.86 1.07 -0.01", "S 3.33 -0.01 1.59", "S 3.36 0.00 -1.61", "Nb 0.02 3.84 -0.02", "S 1.65 2.88 1.59", "S 1.69 2.91 -1.62", "Nb 3.32 -1.92 -0.01", "Nb -4.99 1.00 0.00", "S -3.32 0.00 1.56", "S -3.41 -0.03 -1.62", "S -5.01 2.89 1.56", "S -5.03 2.90 -1.59", "Nb -1.62 -4.79 0.00", "Nb -3.31 -1.94 -0.02", "S -1.67 -2.87 1.59", "S -1.67 -2.91 -1.62"], "top_of_the_path": ["Pb -1.61 0.36 1.40", "Nb -2.69 2.70 -1.47", "S 0.74 -0.34 1.87", "Nb -3.88 4.03 0.70", "S -1.71 2.97 0.71", "S -0.89 3.07 -2.80", "Nb 0.15 -2.12 0.14", "S 1.77 -3.05 1.64", "S 1.67 -2.94 -1.58", "Nb 1.93 0.85 -0.04", "S 3.47 -0.08 1.54", "S 3.40 -0.12 -1.68", "Nb 0.12 3.87 -0.64", "S 1.49 2.85 1.29", "S 1.88 2.64 -1.80", "Nb 3.39 -2.03 -0.05", "Nb -5.14 0.87 0.20", "S -3.94 -0.27 2.08", "S -3.09 0.32 -1.22", "S -5.36 2.71 1.93", "S -5.09 2.89 -1.31", "Nb -1.62 -4.81 -0.02", "Nb -3.39 -1.94 0.12", "S -1.68 -2.91 1.66", "S -1.61 -2.73 -1.45"]}, "run_times": ["relaxation with rev-vdW-DF2 in our DFT code (3 atoms): 11 s on 8 vCPUs (AMD EPYC).", "starting structures, relaxed by the learned potential PET-MAD-S 1.6 (47 atoms): 49 s on 4 vCPUs (AMD EPYC).", "rev-vdW-DF2 relaxations in our DFT code, with searches for lower electronic states, 25 runs (47 to 48 atoms): 53 to 194 s each on 16 vCPUs (AMD EPYC, AMD EPYC 9755, Intel Xeon).", "a search for resting places and paths, by the learned potential PET-MAD-S 1.6 (48 atoms): 720 s on 8 vCPUs (Intel Xeon).", "rev-vdW-DF2 climbing elastic band in our DFT code, with a search for lower electronic states at its top, 3 runs (48 atoms): 474 to 1,847 s each on 16 vCPUs (AMD EPYC, AMD EPYC 9755, Intel Xeon).", "single points in our DFT code, with searches for lower electronic states, by rev-vdW-DF2, r²SCAN+rVV10, RPBE, 5 runs (1 to 48 atoms): 128 to 983 s each on 16 vCPUs (AMD EPYC, Intel Xeon, Intel Xeon 6975P-C).", "single points in our DFT code, with searches for lower electronic states, by rev-vdW-DF2 (47 atoms): 132 s on 16 vCPUs (AMD EPYC).", "rev-vdW-DF2 relaxation of the solid metal in our DFT code (1 atoms): 15 s on 8 vCPUs (AMD EPYC)."]}